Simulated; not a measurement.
{"material": "amorphous SiO₂/largely crystalline HfO₂ with an oxide layer of 50% Al and 50% Ta", "family": "dipole layers between amorphous silica and largely crystalline hafnia", "design": {"dopant": "Ta", "codopant": "Al", "share": 50}, "added_cations_1e14_per_cm2": {"Al": 3.63, "Ta": 3.63}, "method": "Learned potentials made this structure. NEP89 quenched the two films, and PET-MAD relaxed them, and then, with every mass set to 25 u, melted the middle of the stack at 5000 K, held it at 3200 K for 4.5 ps, cooled it to 1400 K in 9 ps and then to 100 K, and relaxed it. r²SCAN at 500 eV (PAW, Γ point, dipole correction) then relaxed it for up to 12 steps, towards 0.12 eV/Å. Atoms tagged 0 stayed where the potentials put them, and those tagged 2 moved as one body. The undoped stacks' and crystalline oxides' values were calculated beforehand in the DFT code, with the same PAW files. A threshold shift is the vacuum step of a blank, which is the same stack with a layer of HfO₂, less this stack's.", "check_against_measurements": "This method missed its check: for six elements, differences between mean shifts were 0.32 V off, where 0.25 was allowed and predicting no change gives 0.44. That supports a large change's direction, and not its size. The other quantities are unchecked. Measured with Al alone, in other stacks: +40 mV for each 10¹⁴/cm² (Suarez-Segovia et al., IEEE Electron Device Letters), and +0.12 V for 0.56 nm of its oxide (Zheng et al., IEEE Transactions on Electron Devices, 2022).", "limits": "There is no silicon channel, gate metal or fixed charge, and the layer was put at the interface by hand. The potentials have no explicit long-range electrostatics. PET-MAD's energies favour large dipoles more than r²SCAN's do, so it probably exaggerates differences between layers. The slab's free faces can set its gap. The melt's height is fixed by an assumed volume for each oxide, which the added thickness mostly repeats.", "note": "This is one small glass. Its step scatters from glass to glass by 0.6 to 1.2 V, depending on the layer, so only the mean of many is a prediction. A state's shares are as the DFT code divides it among the atoms, and another division would give other shares.", "zero_of_the_shifts": "The blank only adds HfO₂ to HfO₂, which should shift nothing, yet its vacuum step lies 0.26 ± 0.05 V from that of the stack with no layer, for an unknown cause. So the zero of these shifts is unsure by about that much, and those from the blank were mostly more negative than the measured ones.", "threshold_shift_of_all_cells_V": {"mean": 0.101, "standard_error": 0.066, "cells": 125, "mean_from_the_stack_with_no_layer": 0.368}, "r2SCAN": {"vacuum_step_hafnia_less_silica_eV": -1.2, "slab_gap_eV": 3.753, "highest_filled_state_shares": {"O": 0.95, "Si": 0.0, "Hf": 0.03, "Ta": 0.0, "Al": 0.02}, "lowest_empty_state_shares": {"O": 0.35, "Si": 0.01, "Hf": 0.07, "Ta": 0.55, "Al": 0.01}, "threshold_shift_V": -0.371, "largest_force_left_eV_per_angstrom": 0.092, "dopants": {"Al": {"effective_coordination_number": 4.54, "oxygen_bond_angstrom": 1.831, "share_of_its_oxygens_on_Si": 0.0, "share_of_its_oxygens_on_Hf": 0.76}, "Ta": {"effective_coordination_number": 4.43, "oxygen_bond_angstrom": 1.913, "share_of_its_oxygens_on_Si": 0.12, "share_of_its_oxygens_on_Hf": 0.5}}, "Si_O_Si_bridges": 46, "oxygens_on_one_Si": 3, "O_O_bonds": 0}, "structure_from_the_learned_potentials": {"cell_angstrom": [10.5, 10.5, 29.0], "elements": "O Si Si O O Si Si O O Si O O O O O O Si Si O O O O O Si O O O O O Si O O Si Si Si O O O O O Si O Si O O Si O Si O O O O O O Si Si Si O Si O Si O O O O O Si Si Si O O O O O O O Hf O O Hf Hf O Hf O Hf O O Hf O O O Hf O O Hf O Hf O O Hf O O O O Hf O O O Hf Hf O O O Hf O Hf O Hf O O O Hf O Hf O Hf O O O Hf O O Hf O O Hf O Hf O O O Hf O O Ta Al Ta O O O O Ta Ta Al O O O Al O O O O O O O Al O O", "tags": "011101101001001000001100111100000101100011010011010001100011010011011000122121121211212112122221111211222212211222212111211221121211122122112122111111111111111111111111", "positions_angstrom": [[3.617, 1.126, 7.304], [0.406, 0.956, 11.49], [8.002, 0.721, 11.813], [8.024, 0.759, 10.183], [2.63, 7.328, 5.478], [6.959, 5.832, 11.584], [3.252, 1.678, 11.417], [6.095, 4.151, 5.715], [7.01, 6.968, 12.766], [1.507, 3.139, 6.1], [9.418, 0.23, 5.932], [1.973, 8.21, 9.955], [2.141, 4.634, 5.862], [0.182, 6.115, 5.924], [6.173, 2.916, 10.065], [10.441, 2.784, 5.768], [6.279, 2.517, 5.905], [1.749, 6.162, 6.254], [7.219, 9.412, 6.783], [8.988, 1.961, 7.854], [3.948, 0.331, 11.99], [1.772, 1.144, 18.413], [2.459, 2.173, 5.204], [8.832, 9.543, 6.884], [8.362, 5.849, 10.785], [4.756, 8.583, 10.912], [0.732, 9.87, 11.543], [2.794, 8.561, 12.534], [9.32, 8.074, 6.488], [2.61, 7.685, 8.573], [4.846, 8.746, 6.245], [6.202, 2.205, 7.504], [6.778, 5.261, 6.705], [6.925, 8.575, 13.277], [9.443, 6.507, 6.86], [0.054, 1.276, 9.92], [6.829, 1.748, 12.301], [1.699, 2.822, 7.695], [9.465, 6.393, 8.491], [7.808, 2.2, 5.453], [1.538, 8.494, 11.491], [5.818, 6.231, 10.533], [3.26, 8.761, 6.021], [0.275, 4.656, 10.265], [5.09, 1.649, 5.188], [9.194, 1.832, 6.23], [3.1, 1.597, 9.803], [4.215, 9.272, 12.26], [9.324, 9.931, 8.383], [0.672, 7.248, 12.045], [3.969, 6.852, 8.887], [2.619, 8.9, 7.499], [6.53, 4.688, 8.205], [9.497, 1.174, 12.307], [5.952, 2.965, 11.664], [3.077, 2.262, 8.332], [6.088, 8.315, 7.151], [6.265, 6.781, 6.66], [9.643, 5.578, 9.868], [1.711, 1.848, 11.911], [3.602, 1.123, 5.674], [4.33, 2.826, 11.911], [8.343, 5.433, 6.361], [1.749, 6.509, 7.861], [7.666, 9.707, 12.376], [8.173, 4.329, 15.37], [5.746, 3.326, 8.582], [9.225, 0.897, 9.084], [5.133, 7.482, 9.819], [5.972, 8.356, 8.783], [3.092, 10.142, 5.171], [4.138, 3.494, 8.432], [9.484, 5.97, 13.689], [0.226, 7.928, 21.806], [0.274, 9.679, 23.76], [9.329, 9.686, 20.123], [1.64, 9.678, 22.286], [4.075, 9.831, 19.578], [6.615, 2.692, 20.142], [6.889, 2.671, 22.304], [10.472, 7.977, 19.67], [5.478, 0.926, 21.816], [7.818, 2.516, 18.539], [4.033, 2.592, 20.436], [9.481, 4.422, 23.396], [3.759, 7.892, 18.103], [8.333, 9.675, 23.826], [10.388, 4.492, 19.651], [1.304, 6.178, 20.122], [8.001, 4.421, 22.017], [2.696, 5.684, 13.522], [6.889, 6.172, 22.304], [3.076, 9.676, 23.82], [8.335, 6.175, 23.826], [1.64, 2.677, 22.283], [6.558, 9.656, 20.231], [5.168, 7.989, 19.636], [3.419, 0.22, 16.434], [1.256, 7.718, 17.997], [6.892, 9.673, 22.299], [1.37, 9.588, 19.94], [9.141, 0.921, 18.203], [5.519, 2.671, 23.776], [5.474, 4.42, 21.818], [1.639, 6.178, 22.285], [2.755, 7.928, 22.002], [6.588, 6.029, 20.079], [8.004, 7.923, 22.012], [9.479, 7.924, 23.396], [5.04, 4.322, 19.758], [6.751, 7.974, 18.325], [5.475, 7.916, 21.817], [8.334, 2.671, 23.829], [9.481, 0.924, 23.394], [5.52, 6.169, 23.776], [2.575, 9.582, 18.121], [0.224, 4.426, 21.804], [5.24, 0.965, 19.758], [0.849, 7.676, 15.022], [0.841, 4.767, 17.891], [0.276, 2.677, 23.761], [10.12, 4.161, 16.3], [6.34, 4.3, 18.058], [4.222, 4.425, 23.398], [5.519, 9.673, 23.767], [2.616, 6.102, 18.408], [4.122, 6.191, 19.859], [2.758, 0.925, 22.0], [1.318, 2.829, 20.127], [4.222, 7.924, 23.398], [6.032, 2.441, 16.148], [3.05, 2.679, 15.662], [0.092, 0.989, 19.656], [2.754, 4.43, 22.002], [0.275, 6.175, 23.762], [7.948, 9.725, 18.668], [0.228, 0.931, 21.804], [4.224, 0.924, 23.396], [9.324, 2.696, 19.925], [5.026, 4.569, 14.929], [8.006, 0.923, 22.009], [7.574, 6.064, 18.334], [3.077, 2.676, 23.812], [3.077, 6.178, 23.817], [8.178, 6.396, 15.043], [6.392, 4.163, 16.038], [1.59, 1.031, 15.864], [1.346, 0.601, 14.213], [5.357, 9.009, 13.393], [6.762, 6.058, 16.317], [9.384, 8.531, 17.85], [3.194, 4.61, 15.045], [0.879, 6.368, 13.756], [4.464, 1.747, 16.47], [8.855, 4.259, 18.013], [3.315, 4.197, 18.62], [9.455, 6.554, 16.362], [2.804, 2.542, 19.083], [6.671, 0.791, 18.288], [3.038, 5.762, 16.423], [6.561, 4.388, 12.198], [0.963, 9.841, 16.681], [9.256, 6.285, 19.552], [0.176, 2.316, 16.228], [0.957, 4.72, 14.93], [0.169, 8.188, 16.625], [7.688, 8.277, 14.687], [4.272, 1.86, 18.197]]}, "structure_after_r2SCAN": {"cell_angstrom": [10.5, 10.5, 29.0], "elements": "O Si Si O O Si Si O O Si O O O O O O Si Si O O O O O Si O O O O O Si O O Si Si Si O O O O O Si O Si O O Si O Si O O O O O O Si Si Si O Si O Si O O O O O Si Si Si O O O O O O O Hf O O Hf Hf O Hf O Hf O O Hf O O O Hf O O Hf O Hf O O Hf O O O O Hf O O O Hf Hf O O O Hf O Hf O Hf O O O Hf O Hf O Hf O O O Hf O O Hf O O Hf O Hf O O O Hf O O Ta Al Ta O O O O Ta Ta Al O O O Al O O O O O O O Al O O", "tags": "011101101001001000001100111100000101100011010011010001100011010011011000122121121211212112122221111211222212211222212111211221121211122122112122111111111111111111111111", "positions_angstrom": [[3.617, 1.126, 7.304], [0.349, 0.966, 11.516], [7.933, 0.727, 11.783], [7.974, 0.756, 10.155], [2.63, 7.328, 5.478], [6.91, 5.841, 11.583], [3.193, 1.684, 11.404], [6.095, 4.151, 5.715], [6.863, 6.994, 12.771], [1.507, 3.139, 6.1], [9.418, 0.23, 5.932], [1.931, 8.201, 9.937], [2.141, 4.634, 5.862], [0.182, 6.115, 5.924], [6.163, 2.936, 10.071], [10.441, 2.784, 5.768], [6.279, 2.517, 5.905], [1.749, 6.162, 6.254], [7.219, 9.412, 6.783], [8.988, 1.961, 7.854], [3.837, 0.315, 11.98], [1.281, 1.167, 18.322], [2.459, 2.173, 5.204], [8.832, 9.543, 6.884], [8.317, 5.908, 10.798], [4.717, 8.587, 10.906], [0.68, 9.883, 11.513], [2.697, 8.516, 12.496], [9.32, 8.074, 6.488], [2.61, 7.685, 8.573], [4.846, 8.746, 6.245], [6.202, 2.205, 7.504], [6.778, 5.261, 6.705], [6.793, 8.628, 13.262], [9.443, 6.507, 6.86], [0.012, 1.292, 9.939], [6.768, 1.751, 12.29], [1.699, 2.822, 7.695], [9.465, 6.393, 8.491], [7.808, 2.2, 5.453], [1.435, 8.48, 11.457], [5.792, 6.23, 10.514], [3.26, 8.761, 6.021], [0.156, 4.592, 10.287], [5.09, 1.649, 5.188], [9.194, 1.832, 6.23], [3.073, 1.586, 9.792], [4.102, 9.256, 12.232], [9.324, 9.931, 8.383], [0.475, 7.282, 11.964], [3.969, 6.852, 8.887], [2.619, 8.9, 7.499], [6.53, 4.688, 8.205], [9.415, 1.177, 12.291], [5.901, 2.975, 11.661], [3.077, 2.262, 8.332], [6.088, 8.315, 7.151], [6.265, 6.781, 6.66], [9.588, 5.586, 9.878], [1.658, 1.877, 11.9], [3.602, 1.123, 5.674], [4.285, 2.816, 11.899], [8.343, 5.433, 6.361], [1.749, 6.509, 7.861], [7.559, 9.713, 12.335], [7.754, 4.333, 15.257], [5.746, 3.326, 8.582], [9.204, 0.897, 9.086], [5.12, 7.494, 9.816], [5.972, 8.356, 8.783], [3.092, 10.142, 5.171], [4.138, 3.494, 8.432], [9.157, 5.91, 13.592], [-0.323, 7.957, 21.696], [-0.274, 9.708, 23.651], [8.804, 9.7, 20.004], [1.092, 9.706, 22.176], [3.556, 9.862, 19.475], [6.093, 2.727, 20.009], [6.34, 2.7, 22.195], [9.964, 7.993, 19.555], [4.929, 0.954, 21.706], [7.284, 2.523, 18.391], [3.503, 2.608, 20.361], [8.932, 4.451, 23.287], [3.263, 7.919, 18.009], [7.784, 9.704, 23.716], [9.861, 4.505, 19.544], [0.775, 6.212, 20.017], [7.452, 4.45, 21.908], [2.336, 5.668, 13.452], [6.34, 6.201, 22.194], [2.527, 9.704, 23.71], [7.786, 6.204, 23.716], [1.091, 2.706, 22.173], [6.04, 9.676, 20.117], [4.666, 8.008, 19.531], [2.987, 0.25, 16.386], [0.762, 7.741, 17.886], [6.344, 9.702, 22.19], [0.845, 9.609, 19.824], [8.632, 0.937, 18.076], [4.97, 2.7, 23.667], [4.925, 4.449, 21.708], [1.09, 6.206, 22.176], [2.206, 7.957, 21.892], [6.068, 6.068, 19.971], [7.455, 7.952, 21.903], [8.93, 7.953, 23.286], [4.519, 4.339, 19.654], [6.241, 7.992, 18.21], [4.926, 7.945, 21.708], [7.785, 2.7, 23.72], [8.933, 0.953, 23.285], [4.971, 6.198, 23.667], [2.079, 9.591, 18.03], [-0.325, 4.455, 21.695], [4.724, 0.991, 19.661], [0.465, 7.68, 14.927], [0.354, 4.783, 17.805], [-0.272, 2.706, 23.652], [9.702, 4.175, 16.204], [5.831, 4.378, 17.939], [3.674, 4.454, 23.288], [4.97, 9.702, 23.657], [2.12, 6.125, 18.318], [3.607, 6.218, 19.766], [2.209, 0.954, 21.89], [0.786, 2.852, 20.019], [3.674, 7.953, 23.288], [5.648, 2.461, 16.148], [2.647, 2.686, 15.586], [-0.437, 1.013, 19.538], [2.205, 4.458, 21.892], [-0.274, 6.204, 23.653], [7.44, 9.737, 18.546], [-0.32, 0.96, 21.694], [3.675, 0.953, 23.287], [8.794, 2.71, 19.795], [4.638, 4.549, 14.834], [7.457, 0.952, 21.9], [7.076, 6.101, 18.233], [2.528, 2.705, 23.703], [2.528, 6.207, 23.708], [7.804, 6.376, 14.924], [5.979, 4.194, 15.954], [1.17, 1.045, 15.76], [0.98, 0.641, 14.093], [5.226, 9.028, 13.387], [6.368, 6.101, 16.174], [8.892, 8.546, 17.717], [2.803, 4.619, 14.982], [0.517, 6.36, 13.677], [4.045, 1.774, 16.416], [8.36, 4.268, 17.882], [2.786, 4.221, 18.554], [9.077, 6.537, 16.25], [2.288, 2.565, 19.003], [6.148, 0.792, 18.181], [2.667, 5.769, 16.366], [6.505, 4.403, 12.206], [0.5, 9.862, 16.549], [8.737, 6.306, 19.441], [-0.238, 2.328, 16.124], [0.607, 4.729, 14.888], [-0.305, 8.201, 16.498], [7.509, 8.332, 14.685], [3.796, 1.947, 18.121]]}, "run_times": ["melt and quench of 2 cells with the learned potential PET-MAD, 64 runs (168 atoms): 2,241 to 5,120 s each on 4 vCPUs (AMD EPYC, Intel Xeon).", "r²SCAN relaxation, 128 runs (168 atoms): 85 to 1,260 s each on 16 vCPUs (AMD EPYC, Intel Xeon).", "HSE06 single point, 3 runs (168 atoms): 426 to 1,190 s each on 16 vCPUs (AMD EPYC, Intel Xeon)."]}